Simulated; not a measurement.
{"subject": "A step of wet etching: the Si–O bond of SiH(OH)₂–OSiH₃, attacked in water by HF with H₃O⁺, with 3 further water molecules", "context": "The cluster is a free molecule that stands for one site of hydrogen silsesquioxane, with no lattice to hold it. The etchant is met in acidified HF. Clusters and etchants are crossed systematically, so this needn't be a workable etch, and one step's rate isn't a film's etch rate.", "cluster_smiles": "O[SiH:1](O)[O:2][SiH3]", "etchant_smiles": "[FH:3].[OH3+]", "numbered_atoms": "1 is the centre, 2 leaves it, and 3 or an atom like it attacks. Protons on N, O, S and halogens are free to move, so the names are of the starting forms.", "total_charge": 1, "method": {"search": "A learned potential (OrbMol-v2), with a correction for the solvent that we fitted to DFT, searched at random for the complexes, intermediates and saddles, with protons passing directly or by way of the other molecules. It kept only paths on which the named etchant breaks the named bond, though a water may bind the centre too, and which leave the cluster's other bonds whole. So an attack by another of the molecules, on another bond or on a capping group may be faster. Most of that search ran on a quicker network that we taught to copy the potential, which then refined the lowest. All structures are closed shells, so no path by way of radicals, or of the solid's own electrons and holes, was searched.", "structures_and_vibrations": "B3LYP-D4 in PySCF, in a C-PCM continuum of water with SMD's radii (but at least 2 Å for metals), then converged the lowest candidates, followed each saddle downhill to both its ends by relaxations in short steps, and gave the vibrations, by differences of its forces. Its basis is def2-SVP on H to F, and def2-TZVP on heavier atoms without the main groups' f functions, with diffuse functions on N, chalcogens and halogens. Every structure, vibration and energy here is from DFT or beyond. ", "energies": "Final energies are single points by PySCF, in the def2-TZVPD basis with density fitting, in SMD's continuum of water at 25 °C, with SMD18's radii for Br and I and at least 2 Å for each metal. Elements past Kr have def2's scalar-relativistic core potentials, and there is no other relativity, no spin–orbit coupling and no counterpoise correction. The second continuum is C-PCM, with 1.2 times the van der Waals radii (1.32 Å for H, and at least 2.4 Å for metals) and no surface tensions. The values in a vacuum are on the same structures. There most ions with two or more negative charges don't bind their last electrons, which only the basis holds in. CCSD(T) is a composite estimate of its basis limit in a vacuum, with ωB97M-V's solvation energy added: Hartree–Fock in quadruple zeta, MP2's correlation extrapolated from triple and quadruple zeta (both by PySCF), and Psi4's DLPNO-CCSD(T) less its local MP2 in triple zeta, with its normal cut-offs, but for a tight one on pairs and looser ones on triples. The bases are jun-cc-pV(n+d)Z for H, B to F and Al to Cl, cc-pwCVnZ for the d block, and aug-cc-pwCVnZ less its highest diffuse shell for the heavier p block, with core potentials from Cu on. The d block's outer cores and the heavier p block's d shells are correlated, and other cores are frozen. On 14 small reactions of ours, the local approximation was 0.014 eV (0.6% of their mean size) from canonical CCSD(T) on average, and at most 0.04 eV (3%), and bound every complex a little too weakly. ωB97M-V was repeated in def2-QZVPPD, as a check of the basis. Psi4 repeated ωB97M-V as a second code, with PCMSolver's IEF-PCM on the same spheres, in the median of five tilings. It began from PySCF's orbitals in a small basis, and took from PySCF SMD's surface tensions and any core potentials' integrals.", "charges_and_bond_orders": "Charges, Wiberg's bond orders (both in intrinsic atomic orbitals) and frontier levels are ωB97M-V's in SMD. Atoms are numbered by their lines in that point's own structure, and angles are in degrees.", "free_energies": "A free energy adds to each method's energy the zero-point and thermal terms of a rigid rotor and harmonic oscillator, with Grimme's free-rotor entropy for soft modes, at 1 mol/L. Each state is the lowest arrangement that was found for it, with no symmetry number or entropy of conformers, so values are for one bond. Changes of conformer and of hydrogen bonds, the moves of protons away from an intermediate's centre or within the reactants' and products' complexes, and a metal's uptake of water are all taken to be fast.", "barriers_and_rates": "The barrier is the largest rise in free energy along the path, from the separate reactants, their complex, or any intermediate that is reached before that rise's top. B3LYP-D4, with estimated thermal terms, judges which minima off the path are so reached. But where such a minimum seemed deep enough to raise the barrier, and its way in lay within about 30 kJ/mol of that top, ωB97M-V at 25 °C settles it for all methods. Every method's barrier is along the path that is lowest by ωB97M-V, which needn't be its own lowest. Rates are Eyring's, with no tunnelling or recrossing. The continuum is that of pure water at 25 °C at every temperature, which is a rough stand-in for a hot or concentrated bath, and its own entropy is counted in the energy. Bringing molecules together costs a gas's entropy here, so a barrier from the separate reactants probably grows too fast with temperature, by roughly 15 kJ/mol in 100 K, and these rates give no reliable activation energy."}, "known_errors": "These calculations missed their check against measurements, in every method. On 31 measured rates of molecules in water, ωB97M-V's barriers are 13 kJ/mol (17%) off on average, which is over a hundredfold in rate. It orders 49 of 53 clearly different pairs of molecules' rates rightly, but its differences are about as far off as the measured ones are large. Against 19 etch rates of Si, Ge and their compounds, each taken as one site's barrier, it's 27 kJ/mol (30%) off, and orders only 16 of 21 clear pairs rightly, so it doesn't predict selectivities. Its 22 activation energies are 30 kJ/mol (51%) too low on average. No molecule tested an oxidation, fluoride's attack on Si, or any bond of Si or Ge but Si–O, and nothing tested HfO₂, ZrO₂, a low-k film or any III–V compound but AlN. For Si–O bonds, ωB97M-V's barriers are 13 kJ/mol (19%) too high on average for four methylsiloxanes with H₃O⁺ and OH⁻, but 30 (30%) too low against six etch rates of silica. In our own tests, three new searches in place of the one, with an earlier and less thorough way of following them up, moved 102 barriers by 4 kJ/mol (6%) on average, 13 of them by over 10, and by at most 26. Converging and vibrating the structures again in a triple-zeta basis on every atom moved 21 smaller cases' barriers by 1.2 kJ/mol (1.4%) on average, and by at most 4. The forces leave out the grid's response. Adding it, on a finer grid, moved 34 structures' free energies by 0.3 kJ/mol on average (0.4% of a typical barrier), and by at most 3.", "separate_reactants": {"about": "The zero of every level is the cluster alone at 1 mol/L, and the etchant together with its waters at 1 mol/L, each in the continuum. That leaves out the coming together of HF and H₃O⁺ from a dilute bath, whose free energy is +21 kJ/mol by ωB97M-V at 1 mol/L, from three waters round each.", "cluster": {"centre": "Si2", "centre's_charge": 1.71, "centre's_neighbours": [{"atoms": "Si2–O4", "group": "O(Si), which leaves", "length_ang": 1.625, "bond_order": 0.73, "charge": -1.02, "hydrogen_bonds_accepted": 0}, {"atoms": "Si2–O1", "group": "OH", "length_ang": 1.64, "bond_order": 0.77, "charge": -0.91, "hydrogen_bonds_accepted": 0, "angle_from_the_leaving_atom": 112}, {"atoms": "Si2–O3", "group": "OH", "length_ang": 1.645, "bond_order": 0.74, "charge": -0.92, "hydrogen_bonds_accepted": 0, "angle_from_the_leaving_atom": 105}, {"atoms": "Si2–H7", "group": "H", "length_ang": 1.468, "bond_order": 0.84, "charge": -0.21, "angle_from_the_leaving_atom": 110}], "highest_filled_eV": -11.179, "lowest_empty_eV": 0.828}, "etchant_with_its_waters": {"molecules": "HF + H₃O⁺ + 3 H₂O", "highest_filled_eV": -12.274, "imaginary_modes_counted_as_real_per_cm": ["30i"]}}, "mechanism": "associative: the centre takes a new group, and the bond breaks afterwards", "lowest_path_found": [{"point": "the reactants' complex", "molecules": "Si₂H₆O₃ + HF + H₃O⁺ + 3 H₂O", "free_energy_at_25_C_kJ_per_mol": {"ωB97M-V": 23.0, "PBE0-D3(BJ)": 17.7, "r²SCAN-D4": 20.8, "LC-ωPBE-D3(BJ)": 23.1, "CCSD(T)": 24.3, "ωB97M-V in C-PCM": 24.8}, "energy_without_thermal_terms_by_ωB97M-V_kJ_per_mol": -40.2, "centre": "Si2", "centre's_charge": 1.7, "centre's_neighbours": [{"atoms": "Si2–O4", "group": "O(Si), which leaves", "length_ang": 1.626, "bond_order": 0.74, "charge": -1.02, "hydrogen_bonds_accepted": 0}, {"atoms": "Si2–O1", "group": "OH", "length_ang": 1.622, "bond_order": 0.81, "charge": -0.93, "hydrogen_bonds_accepted": 0, "angle_from_the_leaving_atom": 113}, {"atoms": "Si2–O3", "group": "OH", "length_ang": 1.668, "bond_order": 0.67, "charge": -0.87, "hydrogen_bonds_accepted": 1, "angle_from_the_leaving_atom": 109}, {"atoms": "Si2–H12", "group": "H", "length_ang": 1.466, "bond_order": 0.86, "charge": -0.2, "angle_from_the_leaving_atom": 109}]}, {"point": "saddle 1", "what": "Between the two ends of its descents, Si2–F6 forms and H19 moves from F6 to O8.", "unstable_mode_per_cm": "160i", "that_mode_mostly_changes": ["Si2–F6", "F6–H19"], "free_energy_at_25_C_kJ_per_mol": {"ωB97M-V": 58.9, "PBE0-D3(BJ)": 62.4, "r²SCAN-D4": 56.3, "LC-ωPBE-D3(BJ)": 64.6, "CCSD(T)": 64.4, "ωB97M-V in C-PCM": 66.8}, "energy_without_thermal_terms_by_ωB97M-V_kJ_per_mol": -9.9, "centre": "Si2", "centre's_charge": 1.67, "centre's_neighbours": [{"atoms": "Si2–O4", "group": "O(Si), which leaves", "length_ang": 1.674, "bond_order": 0.66, "charge": -1.03, "hydrogen_bonds_accepted": 0}, {"atoms": "Si2–O1", "group": "OH", "length_ang": 1.654, "bond_order": 0.74, "charge": -0.91, "hydrogen_bonds_accepted": 0, "angle_from_the_leaving_atom": 101}, {"atoms": "Si2–O3", "group": "OH", "length_ang": 1.679, "bond_order": 0.67, "charge": -0.85, "hydrogen_bonds_accepted": 1, "angle_from_the_leaving_atom": 99}, {"atoms": "Si2–F6", "group": "F", "length_ang": 2.191, "bond_order": 0.2, "charge": -0.57, "hydrogen_bonds_accepted": 2, "angle_from_the_leaving_atom": 179}, {"atoms": "Si2–H12", "group": "H", "length_ang": 1.464, "bond_order": 0.83, "charge": -0.22, "angle_from_the_leaving_atom": 102}], "other_changing_bonds": [{"atoms": "F6–H19", "length_ang": 1.255, "bond_order": 0.31}, {"atoms": "O8–H19", "length_ang": 1.113, "bond_order": 0.51}]}, {"point": "intermediate 1", "what": "an adduct", "molecules": "Si₂H₆O₃F⁻ + 2 H₃O⁺ + 2 H₂O", "free_energy_at_25_C_kJ_per_mol": {"ωB97M-V": 42.7, "PBE0-D3(BJ)": 41.7, "r²SCAN-D4": 38.1, "LC-ωPBE-D3(BJ)": 43.9, "CCSD(T)": 47.0, "ωB97M-V in C-PCM": 51.2}, "energy_without_thermal_terms_by_ωB97M-V_kJ_per_mol": -33.5, "centre": "Si2", "centre's_charge": 1.69, "centre's_neighbours": [{"atoms": "Si2–O4", "group": "O(Si), which leaves", "length_ang": 1.783, "bond_order": 0.51, "charge": -0.99, "hydrogen_bonds_accepted": 1}, {"atoms": "Si2–O1", "group": "OH", "length_ang": 1.709, "bond_order": 0.62, "charge": -0.82, "hydrogen_bonds_accepted": 1, "angle_from_the_leaving_atom": 88}, {"atoms": "Si2–O3", "group": "OH", "length_ang": 1.685, "bond_order": 0.69, "charge": -0.88, "hydrogen_bonds_accepted": 1, "angle_from_the_leaving_atom": 91}, {"atoms": "Si2–F6", "group": "F", "length_ang": 1.734, "bond_order": 0.48, "charge": -0.66, "hydrogen_bonds_accepted": 0, "angle_from_the_leaving_atom": 177}, {"atoms": "Si2–H12", "group": "H", "length_ang": 1.482, "bond_order": 0.8, "charge": -0.25, "angle_from_the_leaving_atom": 91}]}, {"point": "saddle 2", "what": "Between the two ends of its descents, H19 moves from O8 to O4.", "unstable_mode_per_cm": "272i", "that_mode_mostly_changes": ["O4–H19", "O8–H19"], "free_energy_at_25_C_kJ_per_mol": {"ωB97M-V": 45.0, "PBE0-D3(BJ)": 45.9, "r²SCAN-D4": 39.8, "LC-ωPBE-D3(BJ)": 47.8, "CCSD(T)": 49.0, "ωB97M-V in C-PCM": 54.2}, "energy_without_thermal_terms_by_ωB97M-V_kJ_per_mol": -28.1, "centre": "Si2", "centre's_charge": 1.67, "centre's_neighbours": [{"atoms": "Si2–O4", "group": "O(Si), which leaves", "length_ang": 1.841, "bond_order": 0.45, "charge": -0.94, "hydrogen_bonds_accepted": 1}, {"atoms": "Si2–O1", "group": "OH", "length_ang": 1.698, "bond_order": 0.65, "charge": -0.85, "hydrogen_bonds_accepted": 1, "angle_from_the_leaving_atom": 90}, {"atoms": "Si2–O3", "group": "OH", "length_ang": 1.668, "bond_order": 0.73, "charge": -0.91, "hydrogen_bonds_accepted": 0, "angle_from_the_leaving_atom": 88}, {"atoms": "Si2–F6", "group": "F", "length_ang": 1.737, "bond_order": 0.47, "charge": -0.62, "hydrogen_bonds_accepted": 1, "angle_from_the_leaving_atom": 179}, {"atoms": "Si2–H12", "group": "H", "length_ang": 1.477, "bond_order": 0.81, "charge": -0.23, "angle_from_the_leaving_atom": 90}], "other_changing_bonds": [{"atoms": "O4–H19", "length_ang": 1.289, "bond_order": 0.34}, {"atoms": "O8–H19", "length_ang": 1.142, "bond_order": 0.48}]}, {"point": "intermediate 2", "what": "an adduct", "molecules": "Si₂H₇O₃F + H₃O⁺ + 3 H₂O", "free_energy_at_25_C_kJ_per_mol": {"ωB97M-V": 35.7, "PBE0-D3(BJ)": 41.2, "r²SCAN-D4": 39.0, "LC-ωPBE-D3(BJ)": 41.2, "CCSD(T)": 38.1, "ωB97M-V in C-PCM": 34.7}, "energy_without_thermal_terms_by_ωB97M-V_kJ_per_mol": -39.1, "centre": "Si2", "centre's_charge": 1.7, "centre's_neighbours": [{"atoms": "Si2–O4", "group": "OH(Si), which leaves", "length_ang": 2.025, "bond_order": 0.31, "charge": -0.84, "hydrogen_bonds_accepted": 0}, {"atoms": "Si2–O1", "group": "OH", "length_ang": 1.667, "bond_order": 0.7, "charge": -0.89, "hydrogen_bonds_accepted": 1, "angle_from_the_leaving_atom": 84}, {"atoms": "Si2–O3", "group": "OH", "length_ang": 1.665, "bond_order": 0.7, "charge": -0.87, "hydrogen_bonds_accepted": 1, "angle_from_the_leaving_atom": 85}, {"atoms": "Si2–F6", "group": "F", "length_ang": 1.681, "bond_order": 0.54, "charge": -0.64, "hydrogen_bonds_accepted": 0, "angle_from_the_leaving_atom": 179}, {"atoms": "Si2–H12", "group": "H", "length_ang": 1.468, "bond_order": 0.82, "charge": -0.23, "angle_from_the_leaving_atom": 84}]}, {"point": "saddle 3", "what": "Between the two ends of its descents, Si2–O4 breaks.", "unstable_mode_per_cm": "73i", "that_mode_mostly_changes": ["Si2–O4"], "free_energy_at_25_C_kJ_per_mol": {"ωB97M-V": 32.8, "PBE0-D3(BJ)": 38.1, "r²SCAN-D4": 36.1, "LC-ωPBE-D3(BJ)": 39.8, "CCSD(T)": 33.0, "ωB97M-V in C-PCM": 36.0}, "energy_without_thermal_terms_by_ωB97M-V_kJ_per_mol": -36.5, "note": "By ωB97M-V, with the thermal terms, it lies under a neighbouring minimum, and so is no barrier from that side.", "centre": "Si2", "centre's_charge": 1.7, "centre's_neighbours": [{"atoms": "Si2–O4", "group": "OH(Si), which leaves", "length_ang": 2.244, "bond_order": 0.22, "charge": -0.88, "hydrogen_bonds_accepted": 0}, {"atoms": "Si2–O1", "group": "OH", "length_ang": 1.666, "bond_order": 0.7, "charge": -0.86, "hydrogen_bonds_accepted": 1, "angle_from_the_leaving_atom": 83}, {"atoms": "Si2–O3", "group": "OH", "length_ang": 1.642, "bond_order": 0.76, "charge": -0.9, "hydrogen_bonds_accepted": 0, "angle_from_the_leaving_atom": 85}, {"atoms": "Si2–F6", "group": "F", "length_ang": 1.656, "bond_order": 0.55, "charge": -0.6, "hydrogen_bonds_accepted": 1, "angle_from_the_leaving_atom": 178}, {"atoms": "Si2–H12", "group": "H", "length_ang": 1.463, "bond_order": 0.83, "charge": -0.21, "angle_from_the_leaving_atom": 81}]}, {"point": "the products' complex", "molecules": "SiH₃O₂F + SiH₄O + H₃O⁺ + 3 H₂O", "free_energy_at_25_C_kJ_per_mol": {"ωB97M-V": 11.3, "PBE0-D3(BJ)": 10.6, "r²SCAN-D4": 11.4, "LC-ωPBE-D3(BJ)": 17.9, "CCSD(T)": 8.5, "ωB97M-V in C-PCM": 11.3}, "energy_without_thermal_terms_by_ωB97M-V_kJ_per_mol": -57.1, "centre": "Si2", "centre's_charge": 1.74, "centre's_neighbours": [{"atoms": "Si2–O4", "group": "OH(Si), which leaves", "length_ang": 3.745, "bond_order": 0, "charge": -0.87, "hydrogen_bonds_accepted": 1}, {"atoms": "Si2–O1", "group": "OH", "length_ang": 1.632, "bond_order": 0.77, "charge": -0.9, "hydrogen_bonds_accepted": 1}, {"atoms": "Si2–O3", "group": "OH", "length_ang": 1.63, "bond_order": 0.78, "charge": -0.91, "hydrogen_bonds_accepted": 1}, {"atoms": "Si2–F6", "group": "F", "length_ang": 1.618, "bond_order": 0.62, "charge": -0.59, "hydrogen_bonds_accepted": 0}, {"atoms": "Si2–H12", "group": "H", "length_ang": 1.462, "bond_order": 0.87, "charge": -0.19}]}], "barrier": {"at_25_C_kJ_per_mol": {"ωB97M-V": 58.9, "PBE0-D3(BJ)": 62.4, "r²SCAN-D4": 56.3, "LC-ωPBE-D3(BJ)": 64.6, "CCSD(T)": 64.4, "ωB97M-V in C-PCM": 66.8}, "range_over_the_methods_kJ_per_mol": 10.5, "that_range_as_percent_of_ωB97M-V's_barrier": 18, "by_ωB97M-V_it_runs": "from the separate reactants to saddle 1", "its_parts_by_ωB97M-V_kJ_per_mol": {"energy_in_a_vacuum": -25.8, "the_continuum": 15.9, "zero_point_energy": 14.4, "thermal_enthalpy": -1.2, "minus_T_times_entropy": 55.6}, "the_same_rise_by_the_structures'_B3LYP-D4_kJ_per_mol": 64.5, "the_same_rise_in_repeats_kJ_per_mol": {"ωB97M-V/def2-QZVPPD": 60.1, "ωB97M-V by Psi4": 58.7}}, "rates": [{"celsius": 25, "barrier_by_ωB97M-V_kJ_per_mol": 58.9, "log10_of_the_rate_per_second_with_1_mol_per_L_of_etchant_with_its_parts_together": {"ωB97M-V": 2.5, "PBE0-D3(BJ)": 1.9, "r²SCAN-D4": 2.9, "LC-ωPBE-D3(BJ)": 1.5, "CCSD(T)": 1.5, "ωB97M-V in C-PCM": 1.1}}, {"celsius": 80, "barrier_by_ωB97M-V_kJ_per_mol": 69.5, "log10_of_the_rate_per_second_with_1_mol_per_L_of_etchant_with_its_parts_together": {"ωB97M-V": 2.6, "PBE0-D3(BJ)": 2.1, "r²SCAN-D4": 3.0, "LC-ωPBE-D3(BJ)": 1.8, "CCSD(T)": 1.8, "ωB97M-V in C-PCM": 1.4}}], "another_path": {"mechanism": "associative: the centre takes a new group, and the bond breaks afterwards", "points": ["the reactants' complex", {"point": "saddle 4", "what": "Between the two ends of its descents, Si2–F6 forms, H19 moves from F6 to O7, H21 moves from O8 to O3 and H22 moves from O9 to O8.", "unstable_mode_per_cm": "252i", "that_mode_mostly_changes": ["F6–H19", "Si2–F6", "O7–H19"], "free_energy_at_25_C_kJ_per_mol": {"ωB97M-V": 63.2, "PBE0-D3(BJ)": 65.4, "r²SCAN-D4": 58.5, "LC-ωPBE-D3(BJ)": 66.7, "CCSD(T)": 71.4, "ωB97M-V in C-PCM": 68.2}, "energy_without_thermal_terms_by_ωB97M-V_kJ_per_mol": -6.9, "centre": "Si2", "centre's_charge": 1.66, "centre's_neighbours": [{"atoms": "Si2–O4", "group": "O(Si), which leaves", "length_ang": 1.629, "bond_order": 0.73, "charge": -1.01, "hydrogen_bonds_accepted": 0}, {"atoms": "Si2–O1", "group": "OH", "length_ang": 1.67, "bond_order": 0.7, "charge": -0.88, "hydrogen_bonds_accepted": 1, "angle_from_the_leaving_atom": 115}, {"atoms": "Si2–O3", "group": "OH", "length_ang": 1.722, "bond_order": 0.6, "charge": -0.86, "hydrogen_bonds_accepted": 1, "angle_from_the_leaving_atom": 95}, {"atoms": "Si2–F6", "group": "F", "length_ang": 2.157, "bond_order": 0.22, "charge": -0.58, "hydrogen_bonds_accepted": 1, "angle_from_the_leaving_atom": 85}, {"atoms": "Si2–H12", "group": "H", "length_ang": 1.463, "bond_order": 0.84, "charge": -0.2, "angle_from_the_leaving_atom": 120}], "other_changing_bonds": [{"atoms": "O3–H21", "length_ang": 1.479, "bond_order": 0.21}, {"atoms": "F6–H19", "length_ang": 1.199, "bond_order": 0.36}, {"atoms": "O7–H19", "length_ang": 1.156, "bond_order": 0.47}, {"atoms": "O8–H21", "length_ang": 1.046, "bond_order": 0.61}, {"atoms": "O8–H22", "length_ang": 1.058, "bond_order": 0.59}, {"atoms": "O9–H22", "length_ang": 1.451, "bond_order": 0.23}]}, {"point": "intermediate 3", "what": "an adduct", "molecules": "Si₂H₇O₃F + H₃O⁺ + 3 H₂O", "free_energy_at_25_C_kJ_per_mol": {"ωB97M-V": 11.2, "PBE0-D3(BJ)": 17.1, "r²SCAN-D4": 14.9, "LC-ωPBE-D3(BJ)": 17.3, "CCSD(T)": 11.5, "ωB97M-V in C-PCM": 11.7}, "energy_without_thermal_terms_by_ωB97M-V_kJ_per_mol": -62.6, "centre": "Si2", "centre's_charge": 1.69, "centre's_neighbours": [{"atoms": "Si2–O4", "group": "O(Si), which leaves", "length_ang": 1.649, "bond_order": 0.7, "charge": -1.02, "hydrogen_bonds_accepted": 0}, {"atoms": "Si2–O1", "group": "OH", "length_ang": 1.685, "bond_order": 0.67, "charge": -0.85, "hydrogen_bonds_accepted": 1, "angle_from_the_leaving_atom": 117}, {"atoms": "Si2–O3", "group": "OH₂", "length_ang": 1.936, "bond_order": 0.37, "charge": -0.71, "hydrogen_bonds_accepted": 0, "angle_from_the_leaving_atom": 86}, {"atoms": "Si2–F6", "group": "F", "length_ang": 1.7, "bond_order": 0.51, "charge": -0.64, "hydrogen_bonds_accepted": 0, "angle_from_the_leaving_atom": 95}, {"atoms": "Si2–H12", "group": "H", "length_ang": 1.469, "bond_order": 0.83, "charge": -0.23, "angle_from_the_leaving_atom": 122}]}, {"point": "saddle 5", "what": "Between the two ends of its descents, H17 moves from O9 to O4.", "unstable_mode_per_cm": "418i", "that_mode_mostly_changes": ["O4–H17", "O9–H17"], "free_energy_at_25_C_kJ_per_mol": {"ωB97M-V": 34.3, "PBE0-D3(BJ)": 37.9, "r²SCAN-D4": 32.8, "LC-ωPBE-D3(BJ)": 35.5, "CCSD(T)": 36.5, "ωB97M-V in C-PCM": 31.6}, "energy_without_thermal_terms_by_ωB97M-V_kJ_per_mol": -26.0, "centre": "Si2", "centre's_charge": 1.7, "centre's_neighbours": [{"atoms": "Si2–O4", "group": "O(Si), which leaves", "length_ang": 1.825, "bond_order": 0.46, "charge": -0.93, "hydrogen_bonds_accepted": 1}, {"atoms": "Si2–O1", "group": "OH₂", "length_ang": 1.735, "bond_order": 0.56, "charge": -0.73, "hydrogen_bonds_accepted": 0, "angle_from_the_leaving_atom": 87}, {"atoms": "Si2–O3", "group": "OH", "length_ang": 1.662, "bond_order": 0.73, "charge": -0.9, "hydrogen_bonds_accepted": 0, "angle_from_the_leaving_atom": 88}, {"atoms": "Si2–F6", "group": "F", "length_ang": 1.7, "bond_order": 0.51, "charge": -0.65, "hydrogen_bonds_accepted": 0, "angle_from_the_leaving_atom": 175}, {"atoms": "Si2–H12", "group": "H", "length_ang": 1.47, "bond_order": 0.82, "charge": -0.24, "angle_from_the_leaving_atom": 90}], "other_changing_bonds": [{"atoms": "O4–H17", "length_ang": 1.239, "bond_order": 0.38}, {"atoms": "O9–H17", "length_ang": 1.176, "bond_order": 0.45}]}, {"point": "intermediate 4", "what": "an adduct", "molecules": "Si₂H₈O₃F⁺ + 4 H₂O", "free_energy_at_25_C_kJ_per_mol": {"ωB97M-V": 34.3, "PBE0-D3(BJ)": 39.9, "r²SCAN-D4": 36.4, "LC-ωPBE-D3(BJ)": 37.0, "CCSD(T)": 34.5, "ωB97M-V in C-PCM": 27.0}, "energy_without_thermal_terms_by_ωB97M-V_kJ_per_mol": -30.2, "centre": "Si2", "centre's_charge": 1.71, "centre's_neighbours": [{"atoms": "Si2–O4", "group": "OH(Si), which leaves", "length_ang": 1.897, "bond_order": 0.39, "charge": -0.86, "hydrogen_bonds_accepted": 0}, {"atoms": "Si2–O1", "group": "OH₂", "length_ang": 1.72, "bond_order": 0.58, "charge": -0.74, "hydrogen_bonds_accepted": 0, "angle_from_the_leaving_atom": 86}, {"atoms": "Si2–O3", "group": "OH", "length_ang": 1.655, "bond_order": 0.74, "charge": -0.9, "hydrogen_bonds_accepted": 0, "angle_from_the_leaving_atom": 85}, {"atoms": "Si2–F6", "group": "F", "length_ang": 1.682, "bond_order": 0.53, "charge": -0.64, "hydrogen_bonds_accepted": 0, "angle_from_the_leaving_atom": 176}, {"atoms": "Si2–H12", "group": "H", "length_ang": 1.466, "bond_order": 0.83, "charge": -0.23, "angle_from_the_leaving_atom": 88}]}, {"point": "saddle 6", "what": "Between the two ends of its descents, H11 moves from O1 to O8.", "unstable_mode_per_cm": "443i", "that_mode_mostly_changes": ["O1–H11", "O8–H11"], "free_energy_at_25_C_kJ_per_mol": {"ωB97M-V": 30.9, "PBE0-D3(BJ)": 35.5, "r²SCAN-D4": 31.5, "LC-ωPBE-D3(BJ)": 33.2, "CCSD(T)": 32.8, "ωB97M-V in C-PCM": 26.0}, "energy_without_thermal_terms_by_ωB97M-V_kJ_per_mol": -27.7, "note": "By ωB97M-V, with the thermal terms, it lies under a neighbouring minimum, and so is no barrier from that side.", "centre": "Si2", "centre's_charge": 1.7, "centre's_neighbours": [{"atoms": "Si2–O4", "group": "OH(Si), which leaves", "length_ang": 1.931, "bond_order": 0.36, "charge": -0.86, "hydrogen_bonds_accepted": 0}, {"atoms": "Si2–O1", "group": "OH", "length_ang": 1.695, "bond_order": 0.63, "charge": -0.79, "hydrogen_bonds_accepted": 1, "angle_from_the_leaving_atom": 86}, {"atoms": "Si2–O3", "group": "OH", "length_ang": 1.658, "bond_order": 0.73, "charge": -0.9, "hydrogen_bonds_accepted": 0, "angle_from_the_leaving_atom": 84}, {"atoms": "Si2–F6", "group": "F", "length_ang": 1.686, "bond_order": 0.53, "charge": -0.64, "hydrogen_bonds_accepted": 0, "angle_from_the_leaving_atom": 178}, {"atoms": "Si2–H12", "group": "H", "length_ang": 1.467, "bond_order": 0.83, "charge": -0.23, "angle_from_the_leaving_atom": 87}], "other_changing_bonds": [{"atoms": "O1–H11", "length_ang": 1.212, "bond_order": 0.4}, {"atoms": "O8–H11", "length_ang": 1.197, "bond_order": 0.42}]}, "intermediate 2", "saddle 3", "the products' complex"], "barrier_at_25_C_kJ_per_mol": {"ωB97M-V": 63.2, "PBE0-D3(BJ)": 65.4, "r²SCAN-D4": 58.5, "LC-ωPBE-D3(BJ)": 66.7, "CCSD(T)": 71.4, "ωB97M-V in C-PCM": 68.2}}, "net_reaction": {"about": "That bond's reaction with the neutral reagent, between separate molecules in the continuum with no explicit water, each at 1 mol/L but for water, which is pure. Against eight measured equilibria, ωB97M-V's net reactions are 28 kJ/mol (109%) too favourable for the four in which HF replaces a borate's OH, and 6 (47%) off on average for the rest. Against the NBS tables (Wagman et al., J. Phys. Chem. Ref. Data 11, Suppl. 2, 1982), ωB97M-V in SMD hydrates a lone HF 14 kJ/mol (43%) too weakly, and a water 4 kJ/mol (16%) too strongly, which by itself makes the side with HF too high.", "smiles": "F + O[SiH](O)O[SiH3] >> O[SiH3] + O[SiH](O)F", "free_energy_at_25_C_kJ_per_mol": {"ωB97M-V": -31.6, "PBE0-D3(BJ)": -29.6, "r²SCAN-D4": -33.5, "LC-ωPBE-D3(BJ)": -29.1, "CCSD(T)": -29.6, "ωB97M-V in C-PCM": -28.3}, "energy_without_thermal_terms_by_ωB97M-V_kJ_per_mol": -24.2}, "other_saddles_or_held_points": {"about": "These are the structures' own B3LYP-D4 energies, with no thermal terms, above the reactants' complex. None is on the paths above.", "list": [{"between": ["intermediate 3", "an adduct"], "is_a_saddle": true, "energy_kJ_per_mol": 18.5, "changing_bonds_ang": ["O–H 1.23", "O–H 1.18"]}, {"between": ["intermediate 1", "a side reaction's product"], "is_a_saddle": true, "energy_kJ_per_mol": 33.2, "changing_bonds_ang": ["Si–O 1.92", "O–H 1.27", "O–H 1.16"]}, {"between": ["the products' complex", "intermediate 1"], "is_a_saddle": true, "energy_kJ_per_mol": 37.6, "changing_bonds_ang": ["Si–O 1.91", "O–H 1.23", "O–H 1.20"]}, {"between": ["the products' complex", "intermediate 4"], "is_a_saddle": true, "energy_kJ_per_mol": 39.4, "changing_bonds_ang": ["O–H 1.18", "Si–O 2.04", "O–H 1.24"]}, {"between": ["the reactants' complex", "an adduct"], "is_a_saddle": true, "energy_kJ_per_mol": 57.5, "changing_bonds_ang": ["Si–F 2.19", "O–H 1.04", "F–H 1.13", "O–H 1.23", "O–H 1.51"]}]}, "starts_in_the_search": 9164, "series": ["Si–OSiH₃, with OH or H on the centre, in which what changes is the number of H groups on the centre", "SiH(OH)₂–OSiH₃ with each etchant"], "structures_ang": {"the separate cluster": ["O -1.277 1.884 0.457", "Si -0.528 0.517 0.965", "O -1.491 -0.809 0.823", "O 0.790 0.180 0.076", "Si 1.501 -0.727 -1.105", "H -1.636 1.933 -0.444", "H -0.141 0.790 2.353", "H -2.372 -0.798 1.228", "H 2.922 -0.323 -1.189", "H 0.829 -0.480 -2.403", "H 1.403 -2.166 -0.761"], "the reactants' complex": ["O 1.457 -0.039 1.471", "Si 2.045 1.192 0.594", "O 0.785 2.261 0.374", "O 2.595 0.724 -0.863", "Si 2.352 -0.029 -2.310", "F -2.479 0.481 2.349", "O -1.697 1.533 0.186", "O -0.171 -1.812 0.272", "O -1.621 -0.374 -1.574", "O -1.823 -1.784 2.350", "H 0.876 -0.717 1.033", "H 3.132 1.838 1.338", "H 0.930 3.056 -0.166", "H 3.462 0.347 -3.213", "H 2.335 -1.497 -2.108", "H 1.058 0.406 -2.891", "H -1.186 -1.893 1.584", "H -2.005 1.126 1.063", "H -1.709 0.801 -0.523", "H -2.485 -0.731 -1.841", "H -0.656 -1.395 -0.479", "H 0.215 -2.634 -0.069", "H -1.178 -0.113 -2.399", "H -0.733 1.832 0.289", "H -1.326 -2.005 3.155", "H -2.170 -0.573 2.377"], "saddle 1": ["O -0.704 1.671 1.643", "Si -0.933 0.074 1.273", "O 0.420 -0.694 0.642", "O -0.938 -0.615 2.798", "Si -1.800 -1.531 3.846", "F -0.959 0.936 -0.741", "O -1.014 -0.669 -2.870", "O 0.830 2.381 -1.307", "O 1.183 -1.254 -1.744", "O 2.717 0.828 -2.307", "H -0.604 1.839 2.593", "H -2.229 -0.341 0.735", "H 0.860 -1.281 1.279", "H -2.017 -0.775 5.104", "H -3.118 -1.891 3.262", "H -1.051 -2.775 4.155", "H 0.901 -1.042 -0.782", "H -1.686 -1.368 -2.840", "H -0.007 1.703 -1.028", "H -1.230 -0.055 -2.128", "H 1.593 1.835 -1.674", "H 1.152 2.828 -0.504", "H 0.320 -1.112 -2.299", "H 1.824 -0.525 -2.010", "H 2.915 0.989 -3.245", "H 3.575 0.844 -1.850"], "intermediate 1": ["O 1.468 -0.937 0.589", "Si 1.963 0.253 -0.534", "O 1.784 1.869 -0.091", "O 0.312 0.231 -1.209", "Si -0.104 -0.192 -2.753", "F 3.550 0.205 0.161", "O -0.278 2.765 1.453", "O -0.435 -2.490 0.598", "O -1.621 0.988 0.257", "O -2.427 -1.147 1.618", "H -1.243 -2.016 0.984", "H 2.541 -0.126 -1.845", "H 2.589 2.235 0.307", "H 0.518 0.718 -3.747", "H -1.580 -0.090 -2.844", "H 0.313 -1.584 -3.054", "H -0.849 0.636 -0.338", "H 2.159 -1.236 1.201", "H 0.541 2.510 0.955", "H -0.082 2.588 2.387", "H -0.657 -2.774 -0.306", "H 0.392 -1.792 0.557", "H -1.947 0.232 0.828", "H -1.181 1.714 0.851", "H -3.322 -1.452 1.386", "H -2.404 -1.108 2.589"], "saddle 2": ["O -0.842 1.227 0.425", "Si -1.439 -0.219 -0.235", "O -0.366 -1.181 -1.075", "O -0.951 -1.114 1.299", "Si -1.960 -1.962 2.318", "F -1.881 0.658 -1.667", "O 0.082 1.870 -3.141", "O 1.452 -1.158 1.665", "O 1.189 2.140 -0.870", "O 2.717 0.055 -0.341", "H -0.585 1.160 1.358", "H -2.848 -0.601 -0.014", "H -0.302 -0.977 -2.019", "H -1.106 -2.518 3.393", "H -2.981 -1.056 2.895", "H -2.635 -3.057 1.584", "H 1.850 1.390 -0.734", "H -0.186 2.699 -3.570", "H 0.322 -1.137 1.498", "H -0.743 1.478 -2.779", "H 1.937 -0.698 0.912", "H 1.660 -0.668 2.480", "H 0.842 2.092 -1.845", "H 0.377 1.872 -0.308", "H 3.644 0.255 -0.127", "H 2.754 -0.551 -1.102"], "intermediate 2": ["O -0.275 1.715 -1.254", "Si -0.261 0.248 -2.046", "O 0.960 -0.808 -1.637", "O -1.161 -0.434 -0.365", "Si -2.024 -1.884 -0.232", "F 0.449 0.818 -3.459", "O 1.219 0.337 2.185", "O 1.831 2.177 0.541", "O -1.342 0.953 1.893", "O 1.425 -1.802 0.846", "H 1.328 -0.564 1.673", "H -1.458 -0.283 -2.710", "H 1.703 -0.839 -2.259", "H -3.413 -1.675 -0.694", "H -1.332 -2.865 -1.089", "H -1.999 -2.271 1.194", "H -1.475 1.913 1.826", "H -0.112 2.474 -1.837", "H -1.211 0.177 0.428", "H 1.566 1.075 1.546", "H -2.039 0.630 2.487", "H 1.113 2.047 -0.122", "H 2.661 2.045 0.055", "H 1.309 -1.494 -0.089", "H 0.234 0.518 2.234", "H 2.305 -2.207 0.887"], "saddle 3": ["O -0.809 1.341 0.206", "Si -1.594 -0.010 -0.371", "O -0.678 -1.209 -1.018", "O -0.977 -0.884 1.602", "Si -1.974 -1.558 2.761", "F -2.026 0.671 -1.817", "O 0.039 1.761 -3.479", "O 1.266 2.003 -1.257", "O 1.600 -0.883 1.816", "O 2.678 -0.089 -0.664", "H -0.545 1.314 1.140", "H -2.918 -0.311 0.172", "H -0.287 -1.846 -0.403", "H -1.128 -2.018 3.886", "H -2.938 -0.532 3.219", "H -2.710 -2.696 2.165", "H 0.033 -0.892 1.735", "H 0.427 1.130 -4.107", "H 0.868 1.911 -2.207", "H -0.775 1.333 -3.152", "H 1.878 1.205 -1.088", "H 0.480 1.861 -0.639", "H 1.997 -0.589 0.964", "H 1.918 -0.250 2.479", "H 3.640 0.043 -0.639", "H 2.535 -0.808 -1.303"], "the products' complex": ["O 0.137 -1.718 -0.437", "Si 1.745 -1.508 -0.262", "O 2.221 0.021 -0.565", "O -1.475 -0.257 1.183", "Si -2.182 -0.772 2.602", "F 2.496 -2.485 -1.311", "O -0.468 2.004 0.445", "O 1.880 1.978 1.455", "O -1.024 -0.850 -2.687", "O 0.341 1.405 -1.952", "H -0.311 -1.481 -1.297", "H 2.155 -1.908 1.082", "H 1.659 0.581 -1.163", "H -2.843 0.421 3.174", "H -1.156 -1.295 3.535", "H -3.177 -1.835 2.321", "H -0.922 1.153 0.770", "H -0.233 1.842 -0.531", "H 0.482 2.090 -2.624", "H -0.931 -0.886 0.644", "H 1.927 1.632 2.360", "H 0.443 2.044 0.930", "H -0.785 -1.300 -3.514", "H -1.995 -0.833 -2.672", "H 2.225 1.261 0.880", "H -0.209 0.697 -2.367"], "saddle 4": ["O -1.530 1.215 0.230", "Si -1.729 -0.341 -0.341", "O -1.720 -0.026 -2.034", "O -0.382 -1.255 -0.368", "Si 0.575 -2.353 0.393", "F -1.738 -0.781 1.770", "O -0.151 0.205 3.203", "O 0.548 0.542 -2.987", "O 2.166 0.710 -1.077", "O 0.965 1.576 1.264", "H -1.616 1.900 -0.453", "H -3.042 -0.965 -0.178", "H -2.462 0.467 -2.417", "H -0.240 -3.464 0.939", "H 1.339 -1.715 1.489", "H 1.520 -2.886 -0.615", "H 0.057 1.620 0.873", "H 0.414 -0.482 3.598", "H -0.939 -0.297 2.522", "H 0.844 -0.194 -3.551", "H -0.406 0.307 -2.628", "H 1.221 0.622 -2.174", "H 1.778 1.035 -0.226", "H 2.889 1.323 -1.286", "H 0.429 0.745 2.577", "H 1.210 2.491 1.476"], "intermediate 3": ["O 0.207 0.075 1.706", "Si -0.741 1.339 1.120", "O -1.116 0.227 -0.420", "O -0.019 2.365 0.050", "Si 0.888 3.740 0.105", "F -0.452 2.310 2.485", "O -2.214 -2.245 0.009", "O 0.207 -2.402 1.032", "O 1.822 -2.505 -0.914", "O 0.943 -0.184 -2.091", "H -2.966 -2.335 0.618", "H -2.194 1.323 1.329", "H -1.589 -0.631 -0.280", "H 2.106 3.533 0.927", "H 0.105 4.869 0.664", "H 1.284 4.058 -1.286", "H 1.693 -3.266 -1.503", "H -2.449 -2.763 -0.779", "H 0.615 0.241 2.571", "H -0.721 -2.509 0.661", "H -0.366 0.063 -1.059", "H 0.248 -1.421 1.325", "H 0.868 -2.499 0.232", "H 1.572 -1.709 -1.443", "H 1.582 0.546 -2.031", "H 0.686 -0.220 -3.028"], "saddle 5": ["O 1.111 -0.353 0.764", "Si 1.629 1.001 -0.190", "O 2.474 0.690 -1.587", "O 0.088 0.798 -1.145", "Si -0.152 -0.016 -2.591", "F 3.024 1.082 0.778", "O 2.345 -1.394 2.747", "O -0.946 -1.750 0.380", "O -1.817 1.803 -0.054", "O -3.244 -0.253 0.736", "H 0.241 -0.907 0.603", "H 1.184 2.338 0.229", "H 3.436 0.630 -1.489", "H -1.621 -0.161 -2.722", "H 0.486 -1.348 -2.551", "H 0.367 0.772 -3.730", "H -0.901 1.324 -0.614", "H 1.652 -0.725 1.551", "H 2.520 -0.761 3.463", "H 3.218 -1.745 2.504", "H -0.958 -2.511 0.982", "H -1.790 -1.266 0.544", "H -2.311 2.385 -0.657", "H -2.438 1.067 0.238", "H -3.602 -0.193 1.637", "H -3.995 -0.506 0.174"], "intermediate 4": ["O 1.070 -0.385 0.790", "Si 1.810 0.735 -0.285", "O 2.465 0.140 -1.683", "O 0.165 0.712 -1.229", "Si -0.229 -0.106 -2.661", "F 3.231 0.674 0.612", "O 2.144 -1.387 2.869", "O -1.105 -1.551 0.478", "O -1.605 2.044 -0.080", "O -3.249 0.097 0.867", "H 0.128 -0.854 0.656", "H 1.576 2.160 -0.028", "H 3.404 -0.094 -1.649", "H -1.700 0.014 -2.763", "H 0.176 -1.519 -2.551", "H 0.419 0.556 -3.811", "H -0.598 1.283 -0.774", "H 1.555 -0.759 1.619", "H 2.430 -0.712 3.505", "H 2.946 -1.898 2.668", "H -1.169 -2.303 1.088", "H -1.899 -0.988 0.657", "H -2.290 1.413 0.257", "H -2.070 2.659 -0.670", "H -3.570 0.197 1.778", "H -4.035 -0.128 0.341"], "saddle 6": ["O 1.008 -0.386 0.748", "Si 1.799 0.712 -0.274", "O 2.469 0.125 -1.672", "O 0.161 0.732 -1.297", "Si -0.189 -0.063 -2.749", "F 3.218 0.652 0.634", "O 2.046 -1.394 2.922", "O -1.086 -1.531 0.426", "O -1.650 2.075 -0.164", "O -3.099 0.078 1.040", "H -0.055 -0.945 0.586", "H 1.571 2.142 -0.039", "H 3.405 -0.120 -1.622", "H -1.653 0.084 -2.914", "H 0.180 -1.487 -2.633", "H 0.518 0.589 -3.869", "H -0.601 1.293 -0.861", "H 1.475 -0.733 1.573", "H 2.257 -0.720 3.588", "H 2.884 -1.860 2.769", "H -1.101 -2.319 0.996", "H -1.865 -0.958 0.696", "H -2.262 1.435 0.272", "H -2.196 2.589 -0.780", "H -3.287 0.180 1.988", "H -3.946 -0.170 0.634"]}, "run_times": ["search by a learned potential (OrbMol-v2) plus a model of solvation (26 atoms): 892 s on 32 vCPUs (AMD EPYC).", "convergence of saddles, with the descents to their ends, by B3LYP-D4 in C-PCM water, in PySCF, 12 runs (26 atoms): 247 to 1,614 s each on 8 vCPUs (AMD EPYC, Intel Xeon).", "relaxation of the lowest candidates by B3LYP-D4 in C-PCM water, in PySCF, 7 runs (26 atoms): 202 to 533 s each on 8 vCPUs (AMD EPYC, Intel Xeon).", "vibrations by B3LYP-D4 in C-PCM water, in PySCF, 13 runs (26 atoms): 470 to 791 s each on 16 vCPUs (AMD EPYC, Intel Xeon).", "def2-TZVPD single points in PySCF, in four functionals in SMD water, and in ωB97M-V also in C-PCM and a vacuum, 21 runs (2 to 26 atoms): 11 to 1,360 s each on 4 vCPUs (AMD EPYC, Intel Xeon).", "search by a learned potential (OrbMol-v2) plus a model of solvation, 3 runs (11 to 15 atoms): 52 to 392 s each on 16 vCPUs (AMD EPYC, Intel Xeon).", "relaxation of the lowest candidates by B3LYP-D4 in C-PCM water, in PySCF, 9 runs (2 to 15 atoms): 12 to 165 s each on 4 vCPUs (AMD EPYC, Intel Xeon).", "vibrations by B3LYP-D4 in C-PCM water, in PySCF, 5 runs (2 to 15 atoms): 7 to 311 s each on 4 vCPUs (AMD EPYC).", "search by a learned potential (OrbMol-v2) plus a model of solvation, 3 runs (2 to 7 atoms): 11 to 138 s each on 4 vCPUs (AMD EPYC).", "ωB97M-V/def2-QZVPPD single point in SMD water, in PySCF, 12 runs (26 atoms): 201 to 380 s each on 16 vCPUs (AMD EPYC, Intel Xeon).", "ωB97M-V/def2-QZVPPD single point in SMD water, in PySCF, 2 runs (11 to 15 atoms): 76 to 108 s each on 4 vCPUs (AMD EPYC, Intel Xeon)."]}